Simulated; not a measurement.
{"series": "Responses to fields and strains: HfO2 with 2 Sr on cation sites and 2 anion vacancies, in a cell of 32 formula units, as a (111) film", "what_changes": "the strain", "about": "These values are gathered from the members' own records, and the series may have further members that aren't given here. A pair of members is compared in the methods that have both. The methods disagree on it if two put it in opposite orders, each by more than any stated margin, and it's otherwise too close to tell if one is within that margin. Signs are counted likewise. A percentage is null where the mean size is within the margin. Agreement between methods doesn't show that they're right.", "quantities": [{"quantity": "the polar phase's static permittivity normal to the film", "methods_and_checks": ["DFT, for one domain at 0 K, from structures that the learned potential PET-MAD proposed. Each functional has its own relaxations. Against measurements, the static permittivity of stress-free cells in r²SCAN+rVV10 had errors of −31 to +145% (8 values) in HfO2 and its alloys and −11 to +27% (6 values) in ZrO2 and its alloys."], "members": [{"member": "-2%", "r²SCAN+rVV10": 24.3, "r²SCAN": 24.6, "PBEsol": 25.8, "LDA": 24.8}, {"member": "0%", "r²SCAN+rVV10": 22.0, "r²SCAN": 22.9, "PBEsol": 23.4, "LDA": 22.0}, {"member": "2%", "note": "In every method the polar cell lies 26 to 29% of the way from the pure phase to the tetragonal phase, so its piezoelectric constants can be far from an undistorted one's.", "r²SCAN+rVV10": 26.1, "r²SCAN": 27.3, "PBEsol": 27.6, "LDA": 25.1}], "agreement": {"margin": 0.3, "all methods": {"on_each_member's_sign": {"agree": 3, "disagree": 0}, "on_each_pair's_order": {"agree": 2, "disagree": 0, "too_close_to_tell": 1}}, "r²SCAN against r²SCAN+rVV10": {"on_each_member's_sign": {"agree": 3, "disagree": 0}, "on_each_pair's_order": {"agree": 3, "disagree": 0}, "mean_difference": 0.8, "mean_absolute_difference_as_percent_of_the_mean_size": 3.3, "mean_absolute_difference_in_changes_between_members_as_percent_of_their_mean_size": 22.0}, "PBEsol against r²SCAN+rVV10": {"on_each_member's_sign": {"agree": 3, "disagree": 0}, "on_each_pair's_order": {"agree": 3, "disagree": 0}, "mean_difference": 1.47, "mean_absolute_difference_as_percent_of_the_mean_size": 6.1, "mean_absolute_difference_in_changes_between_members_as_percent_of_their_mean_size": 2.4}, "LDA against r²SCAN+rVV10": {"on_each_member's_sign": {"agree": 3, "disagree": 0}, "on_each_pair's_order": {"agree": 2, "disagree": 0, "too_close_to_tell": 1}, "mean_difference": -0.167, "mean_absolute_difference_as_percent_of_the_mean_size": 2.1, "mean_absolute_difference_in_changes_between_members_as_percent_of_their_mean_size": 36.6}}}, {"quantity": "the polar phase's e33, in C/m²", "methods_and_checks": ["DFT, for one domain at 0 K, from structures that the learned potential PET-MAD proposed. Each functional has its own relaxations. Signs are for an axis along the polarisation, as counted from the fluorite structure. This quantity wasn't checked against measurements in HfO2 or ZrO2."], "members": [{"member": "-2%", "r²SCAN+rVV10": -1.83, "r²SCAN": -1.41, "PBEsol": -1.55, "LDA": -1.88}, {"member": "0%", "r²SCAN+rVV10": -1.39, "r²SCAN": -1.24, "PBEsol": -1.29, "LDA": -1.46}, {"member": "2%", "note": "In every method the polar cell lies 26 to 29% of the way from the pure phase to the tetragonal phase, so its piezoelectric constants can be far from an undistorted one's.", "r²SCAN+rVV10": -1.05, "r²SCAN": -1.53, "PBEsol": -1.38, "LDA": -1.01}], "agreement": {"margin": 0.015, "all methods": {"on_each_member's_sign": {"agree": 3, "disagree": 0}, "on_each_pair's_order": {"agree": 1, "disagree": 2}}, "r²SCAN against r²SCAN+rVV10": {"on_each_member's_sign": {"agree": 3, "disagree": 0}, "on_each_pair's_order": {"agree": 1, "disagree": 2}, "mean_difference": 0.03, "mean_absolute_difference_as_percent_of_the_mean_size": 24.6, "mean_absolute_difference_in_changes_between_members_as_percent_of_their_mean_size": 115.4}, "PBEsol against r²SCAN+rVV10": {"on_each_member's_sign": {"agree": 3, "disagree": 0}, "on_each_pair's_order": {"agree": 2, "disagree": 1}, "mean_difference": 0.0167, "mean_absolute_difference_as_percent_of_the_mean_size": 16.6, "mean_absolute_difference_in_changes_between_members_as_percent_of_their_mean_size": 78.2}, "LDA against r²SCAN+rVV10": {"on_each_member's_sign": {"agree": 3, "disagree": 0}, "on_each_pair's_order": {"agree": 3, "disagree": 0}, "mean_difference": -0.0267, "mean_absolute_difference_as_percent_of_the_mean_size": 3.7, "mean_absolute_difference_in_changes_between_members_as_percent_of_their_mean_size": 14.1}}}, {"quantity": "the polar phase's d33 with its plane clamped, in pm/V", "methods_and_checks": ["DFT, for one domain at 0 K, from structures that the learned potential PET-MAD proposed. Each functional has its own relaxations. Signs are for an axis along the polarisation, as counted from the fluorite structure. This quantity wasn't checked against measurements in HfO2 or ZrO2."], "members": [{"member": "-2%", "r²SCAN+rVV10": -6.68, "r²SCAN": -5.82, "PBEsol": -5.72, "LDA": -5.63}, {"member": "0%", "r²SCAN+rVV10": -3.24, "r²SCAN": -3.72, "PBEsol": -3.1, "LDA": -2.52}, {"member": "2%", "note": "In every method the polar cell lies 26 to 29% of the way from the pure phase to the tetragonal phase, so its piezoelectric constants can be far from an undistorted one's.", "r²SCAN+rVV10": 2.69, "r²SCAN": 2.43, "PBEsol": 2.27, "LDA": 1.75}], "agreement": {"margin": 0.05, "all methods": {"on_each_member's_sign": {"agree": 3, "disagree": 0}, "on_each_pair's_order": {"agree": 3, "disagree": 0}}, "r²SCAN against r²SCAN+rVV10": {"on_each_member's_sign": {"agree": 3, "disagree": 0}, "on_each_pair's_order": {"agree": 3, "disagree": 0}, "mean_difference": 0.04, "mean_absolute_difference_as_percent_of_the_mean_size": 12.7, "mean_absolute_difference_in_changes_between_members_as_percent_of_their_mean_size": 14.3}, "PBEsol against r²SCAN+rVV10": {"on_each_member's_sign": {"agree": 3, "disagree": 0}, "on_each_pair's_order": {"agree": 3, "disagree": 0}, "mean_difference": 0.227, "mean_absolute_difference_as_percent_of_the_mean_size": 12.1, "mean_absolute_difference_in_changes_between_members_as_percent_of_their_mean_size": 14.7}, "LDA against r²SCAN+rVV10": {"on_each_member's_sign": {"agree": 3, "disagree": 0}, "on_each_pair's_order": {"agree": 3, "disagree": 0}, "mean_difference": 0.277, "mean_absolute_difference_as_percent_of_the_mean_size": 21.5, "mean_absolute_difference_in_changes_between_members_as_percent_of_their_mean_size": 21.2}}}, {"quantity": "the tetragonal phase's static permittivity normal to the film, with its fourfold axis at about 55° to the film's normal", "methods_and_checks": ["DFT, for one domain at 0 K, from structures that the learned potential PET-MAD proposed. Each functional has its own relaxations. Against measurements, the static permittivity of stress-free cells in r²SCAN+rVV10 had errors of −31 to +145% (8 values) in HfO2 and its alloys and −11 to +27% (6 values) in ZrO2 and its alloys."], "members": [{"member": "-2%", "note": "In every method the tetragonal cell has distorted with the cell's own period, and only 22 to 31% of the Hf and Zr that could have eight bonds keep them. That can halve its permittivity.", "r²SCAN+rVV10": 27.3, "r²SCAN": 27.6, "PBEsol": 29.1, "LDA": 28.3}, {"member": "0%", "note": "In every method the tetragonal cell has distorted with the cell's own period, and only 31 to 36% of the Hf and Zr that could have eight bonds keep them. That can halve its permittivity. The tetragonal phase's ions don't respond linearly to fields of ±1 MV/cm in r²SCAN+rVV10, so its linear values may hold only for much smaller ones.", "r²SCAN+rVV10": 34.3, "LDA": 30.2}, {"member": "2%", "note": "In every method the tetragonal cell has distorted with the cell's own period, and only 18 to 27% of the Hf and Zr that could have eight bonds keep them. That can halve its permittivity.", "r²SCAN+rVV10": 22.7, "r²SCAN": 23.4, "PBEsol": 24.2, "LDA": 22.5}], "agreement": {"margin": 0.3, "all methods": {"on_each_member's_sign": {"agree": 3, "disagree": 0}, "on_each_pair's_order": {"agree": 3, "disagree": 0}}, "LDA against r²SCAN+rVV10": {"on_each_member's_sign": {"agree": 3, "disagree": 0}, "on_each_pair's_order": {"agree": 3, "disagree": 0}, "mean_difference": -1.1, "mean_absolute_difference_as_percent_of_the_mean_size": 6.3, "mean_absolute_difference_in_changes_between_members_as_percent_of_their_mean_size": 44.0}, "r²SCAN against r²SCAN+rVV10": {"on_each_member's_sign": {"agree": 2, "disagree": 0}, "on_each_pair's_order": {"agree": 1, "disagree": 0}, "mean_difference": 0.5, "mean_absolute_difference_as_percent_of_the_mean_size": 2.0, "mean_absolute_difference_in_changes_between_members_as_percent_of_their_mean_size": 8.7}, "PBEsol against r²SCAN+rVV10": {"on_each_member's_sign": {"agree": 2, "disagree": 0}, "on_each_pair's_order": {"agree": 1, "disagree": 0}, "mean_difference": 1.65, "mean_absolute_difference_as_percent_of_the_mean_size": 6.6, "mean_absolute_difference_in_changes_between_members_as_percent_of_their_mean_size": 6.5}}}]}